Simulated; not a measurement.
{"formula": "CuBS2", "space_group": "I-42d", "property": "surface energy and band edges", "of": {"face": "(1 0 3)", "terminations": ["half a plane of S, with Cu at 0.32 Å beneath it as cut", "half a plane of S, with Cu at 0.32 Å beneath it as cut"]}, "method": {"name": "r²SCAN on a slab, with HSE06 for the band edges that are marked so", "program": "dft", "known_error": "In our tests on ten faces, ionisation energies were on average 0.4 eV off in HSE06 and 0.8 in r²SCAN, and up to 1.1 and 1.7 too low (MgO), and seven faces' affinities 0.3 and 0.4 eV off on average, and up to 0.9 and 1.2; the surface energy is untested."}, "notes": ["The band edges are the crystal's own, and leave out the face's states in the gap, which either side may hold.", "The cut leaves half of one plane on each side, and a face that ends in a whole plane can have very different values.", "The cut breaks 6.9 B–S (1.95 Å) and 6.9 Cu–S (2.26 Å) bonds per nm², for the two new faces together.", "The slab's two sides end in the same planes, but their atoms may lie differently, so its energy and stress are their means, and any pair of numbers has one for each.", "The slab is bare and stoichiometric. A learned potential (PET-OMat) chose its cut and starting positions, from which r²SCAN relaxed it, with its middle held. A reconstruction may have been missed.", "The remaining notes are on the crystal's structure and ground state.", "r²SCAN puts Cu's and Ag's filled d levels too high, so such a compound's gap is typically 0.6 to 1.1 eV too narrow, and can close."], "caution": "Some of these results are doubtful; see the notes after them.", "values": {"mean_surface_energy_J_per_m2": 0.63, "ionisation_energy_eV": [5.83, 5.8], "electron_affinity_eV": [3.88, 3.85], "ionisation_energy_hse06_eV": [6.46, 6.43], "electron_affinity_hse06_eV": [3.7, 3.67], "filled_surface_states_above_valence_top_eV": 0.1, "empty_surface_states_below_conduction_bottom_eV": 0.66, "mean_tensile_surface_stress_averaged_over_directions_N_per_m": 0.4, "outer_atoms_move_out_from_slab_middle_A": [{"S": 0.09}, {"S": 0.15}]}, "structure": {"cell": {"a": 4.988, "c": 9.041}, "sites": [["Cu", "4a", 0, 0, 0], ["B", "4b", 0, 0, 0.5], ["S", "8d", 0.303, 0.25, 0.125]], "relaxed_in": "r²SCAN", "starting_structure": "a calculated one from the Materials Project", "slab": {"atoms": 96, "thickness_A": 15.5, "surface_cell": {"a": 9.09, "b": 9.98, "gamma": 74.1}}}, "ground_state": {"method": "r²SCAN", "program": "dft", "energy_above_hull_meV_per_atom": 0, "magnetic_order": "none"}, "notes_on_the_results": {"notes": ["Relaxing forms new Cu–Cu bonds of 2.52 Å.", "It moves Cu atoms by up to 1.0 Å, so the values are of a face that has rearranged, and may no longer end as it was cut.", "Another cut of this face gives 0.59 J/m², as the mean of its two sides."]}, "run_times": {"this_property": ["The learned potential PET-OMat, first guess at the structure, which DFT may not use (8 atoms): 11 s on 4 vCPUs (Intel Xeon).", "The learned potential PET-OMat, screening and relaxations of candidate slabs, 3 runs (at most 128 atoms): from 81 s (1 face) to 3.9 min (13 faces) on 16 vCPUs, summing to 6.8 min.", "r²SCAN relaxation in a fixed cell, 8 runs (cell with vacuum): from 53 s (32 atoms, 8 k-points, 5 steps) to 18 min (96 atoms, 4 k-points, 11 steps) on 16 vCPUs (AMD EPYC), summing to 48 min.", "r²SCAN single point, 7 runs: from 4 s (8 atoms, 112 k-points) to 23 s (32 atoms, 6 k-points, cell with vacuum) on 4 vCPUs (AMD EPYC), summing to 98 s.", "r²SCAN single point, 13 runs: from 25 s (40 atoms, 16 k-points, cell with vacuum) to 31 min (96 atoms, 36 k-points, cell with vacuum) on 16 vCPUs, summing to 54 min.", "r²SCAN single point with band energies, 4 runs (cell with vacuum): from 2.8 min (40 atoms, 16 k-points, bands at 38 k-points) to 18 min (96 atoms, 9 k-points, bands at 14 k-points) on 16 vCPUs (AMD EPYC), summing to 31 min.", "r²SCAN single point with band energies (8 atoms, 75 k-points, bands at 1 k-point): 2 s on 4 vCPUs (AMD EPYC).", "HSE06 single point with band energies (8 atoms, 75 k-points, bands at 2 k-points): 13 s on 16 vCPUs (AMD EPYC).", "HSE06 single point, 4 runs (cell with vacuum): from 2.6 min (24 atoms, 9 k-points) to 3.4 h (56 atoms, 8 k-points) on 16 vCPUs, summing to 4.3 h.", "Together these used 106 vCPU-hours.", "These runs were for 4 cuts of its faces together."]}}